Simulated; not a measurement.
{"formula": "WAlB", "space_group": "Cmcm", "property": "phonon-limited electrical resistivity", "method": {"name": "Harmonic phonons and their coupling to the electrons by linear response in r²SCAN, without spin–orbit coupling, and then the Boltzmann equation, whose result our own script scales to the converged plasma energy", "program": "dft", "known_error": "In our tests it gave 0.35 to 1.6 times the measured resistivities of 37 compounds, and typically 0.85 times."}, "notes": ["The mesh of phonons stands for a supercell 12 Å wide. The electrons' smearing of 0.4 eV, with which the phonons were calculated, can hide a weak charge-density wave. For the sums over the Fermi surface, the phonons and their coupling were interpolated onto a much denser mesh.", "The resistivity that is given without an axis is the inverse of the conductivity's mean over directions, the mean free path is a mean too, and the plasma energy a root mean square.", "Spin–orbit coupling is left out, which may matter with W.", "In our tests on 20 superconductors, λ in r²SCAN was typically 1.5 times the value inferred from experiment."], "values": {"resistivity_300K_microohm_cm": 20, "resistivity_by_axis_300K_microohm_cm": {"a": 12, "b": 57, "c": 20}, "resistivity_rise_300K_percent_per_K": 0.41, "resistivity_77K_microohm_cm": 2.4, "resistivity_of_8nm_wire_along_best_of_three_axes_300K_microohm_cm": 25, "current_weighted_mean_free_path_300K_nm": 13, "drude_lifetime_300K_fs": 20, "electronic_thermal_conductivity_by_wiedemann_franz_300K_W_per_m_K": 37, "plasma_energy_eV": 3.5, "plasma_energy_by_axis_eV": {"a": 4.5, "b": 2.2, "c": 3.4}, "root_mean_square_fermi_speed_1e6_m_per_s": 0.54, "states_of_both_spins_at_fermi_level_per_eV_per_atom": 0.18, "electron_phonon_coupling_lambda": 0.25, "transport_electron_phonon_coupling": 0.25, "phonon_energy_below_which_half_of_the_transport_coupling_lies_meV": 20, "phonon_energy_below_which_half_of_the_resistivity_at_77K_lies_meV": 17}, "structure": {"cell": {"a": 3.203, "b": 13.916, "c": 3.105}, "sites": [["W", "4c", 0, 0.0902, 0.25], ["Al", "4c", 0, 0.3001, 0.25], ["B", "4c", 0, 0.4655, 0.25]], "relaxed_in": "r²SCAN", "starting_structure": "a calculated one from the Materials Project"}, "ground_state": {"method": "r²SCAN", "program": "dft", "energy_above_hull_meV_per_atom": 0, "magnetic_order": "none"}, "notes_on_the_results": {"notes": ["In μΩ cm, the resistivity is 1207 times the transport coupling, λ_tr, over the square of the plasma energy in eV, times 0.87 for how fully 300 K excites the phonons, and times 0.94 for the rest: the current favours the states that scatter least, and the bands change within kT of the Fermi level. The rise with temperature and the value at 77 K are by Ziman's formula, which at 77 K lay 10 to 80% above the full Boltzmann equation in our tests.", "The wire is a square one along a, the best of three directions at right angles, whose walls scatter every electron diffusely. Wires in other directions may differ: in our two tests on cubic metals, they gave up to 7% more in NiAl, and about twice as much in ReO₃.", "The mean free path isn't scaled to the converged plasma energy, and its convergence with the mesh for the Fermi surface wasn't checked. With an eighth of the points on the mesh for the Fermi surface, the resistivity comes out 3% higher, and changes by up to 4% along single directions, and the wire's differs by 4%. The full mesh's density of states is within 3% of the converged one. The phonons' own mesh wasn't refined. At q = (0, 1, 0), q = (0, 1, 0.5), q = (0.5, 0.5, 0) and q = (0.5, 0.5, 0.5) in the reciprocal axes of the cell that is given, where a distortion would double the primitive cell, the phonons are merely interpolated, so an instability there could be missed."]}, "run_times": {"this_property": ["r²SCAN single point, 2 runs (6 atoms): 5 s (128 k-points) and 7 s (1,200 k-points) on 4 vCPUs.", "r²SCAN relaxation (6 atoms, 540 k-points, 4 steps): 5 s on 16 vCPUs (AMD EPYC).", "r²SCAN DFPT electron–phonon coupling with its ground state, Boltzmann resistivity and Eliashberg equations (6 atoms, 540 k-points, 20-point q-mesh, 10,240-point fine k- and q-mesh): 89 min on 60 vCPUs (Intel Xeon).", "Together these used 89 vCPU-hours."]}}